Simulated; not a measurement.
{"formula": "Ni5Rh4Zn", "space_group": "C2/m", "property": "plasma frequency and Fermi velocity", "method": {"name": "r²SCAN", "program": "The DFT code and BoltzTraP2 26.3.1", "known_error": "In our tests on 28 metals, its plasma frequencies missed the measured ones by 13% in the median and were mostly too high, most of all in the magnets Fe and FeSn, at 1.7 and 2.6 times the measured."}, "notes": ["BoltzTraP2 interpolated the bands from 3774 irreducible k-points. The sums over the Fermi surface are at 300 K, without spin–orbit coupling. The plasma frequency is Drude's, unscreened. All electrons are taken to have one mean free path λ, which isn't calculated. Correlations that make electrons heavier are left out.", "These are the figures of the magnetic order that is given, and can change much with that order.", "The remaining notes are on the crystal's structure and ground state.", "r²SCAN can give a metal moments that are too large, or that the real one lacks, and can choose the wrong order."], "caution": "The crystal's structure or ground state is in some doubt; see the notes after the results.", "structure": {"cell": {"a": 13.197, "b": 3.677, "c": 5.193, "beta": 102.77}, "sites": [["Ni", "2a", 0, 0, 0], ["Ni", "4i", 0.1975, 0, 0.0965], ["Ni", "4i", 0.3995, 0, 0.7067], ["Rh", "4i", 0.2012, 0, 0.6019], ["Rh", "4i", 0.4017, 0, 0.1906], ["Zn", "2c", 0, 0, 0.5]], "relaxed_in": "r²SCAN", "starting_structure": "a calculated one from the Alexandria database"}, "values": {"plasma_frequency_eV": 4.5, "rms_fermi_velocity_1e5_m_per_s": 3.07, "resistivity_times_mean_free_path_1e-16_ohm_m2": 9.72, "lowest_plasma_frequency_eV": 3.8, "highest_plasma_frequency_eV": 4.82, "resistivity_times_mean_free_path_along_best_axis_1e-16_ohm_m2": 8.34, "resistivity_times_mean_free_path_along_worst_axis_1e-16_ohm_m2": 13.0, "spin_polarisation_of_current_percent": 48}, "ground_state": {"method": "r²SCAN", "program": "dft", "energy_above_hull_meV_per_atom": 64, "magnetic_order": "ferromagnetic"}, "notes_on_the_results": {"notes": ["The plasma frequency is 4.82 eV along b, 4.81 at 3° from c and 3.80 at 3° from the normal to the bc plane, with a root mean square of 4.50.", "The resistivity times λ is 8.34 × 10⁻¹⁶ Ω m² along b, 8.94 at 5° from c and 13.0 at 5° from the normal to the bc plane, with a harmonic mean of 9.72.", "The mean plasma frequency is 3.88 eV for the majority spin and 2.29 eV for the minority spin, which add in squares. In these sums the two spins have 0.23 and 0.78 states per eV and atom, with root-mean-square velocities of 5.57 and 1.77 × 10⁵ m/s. With one relaxation time, the current's spin polarisation is 48%, in favour of the majority spin.", "The remaining notes are on the crystal's structure and ground state.", "The ground state leaves out spin–orbit coupling, which is strong on Rh, and can change or remove the moments, and with them the order and any gap."]}, "run_times": {"this_property": ["r²SCAN single point with band energies, 19 runs (10 atoms, 768 k-points, spin-polarised): from 33 s (bands at 320 k-points) to 1.8 min (bands at 420 k-points) on 16 vCPUs, summing to 21 min.", "BoltzTraP2, band interpolation and Boltzmann transport, 3 runs (10 atoms, 22 bands): from 17 s (176 irreducible k-points) to 35 s (1,318 irreducible k-points) on 4 vCPUs (AMD EPYC), summing to 75 s.", "BoltzTraP2, band interpolation and Boltzmann transport (10 atoms, 22 bands, 3,774 irreducible k-points): 46 s on 32 vCPUs (AMD EPYC).", "Together these used 6.0 vCPU-hours."]}}